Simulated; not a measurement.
{"formula": "LaNiAg", "space_group": "Cmcm", "property": "phonon-limited electrical resistivity", "method": {"name": "Harmonic phonons and their coupling to the electrons by linear response in r²SCAN, without spin–orbit coupling, and then the Boltzmann equation, whose result our own script scales to the converged plasma energy", "program": "dft", "known_error": "In our tests it gave 0.35 to 1.6 times the measured resistivities of 37 compounds, and typically 0.85 times."}, "notes": ["The mesh of phonons stands for a supercell 12 Å wide. The electrons' smearing of 0.4 eV, with which the phonons were calculated, can hide a weak charge-density wave. For the sums over the Fermi surface, the phonons and their coupling were interpolated onto a much denser mesh.", "The resistivity that is given without an axis is the inverse of the conductivity's mean over directions, the mean free path is a mean too, and the plasma energy a root mean square.", "Spin fluctuations are left out, and if they are strong here they would add to the resistivity.", "In our tests on 20 superconductors, λ in r²SCAN was typically 1.5 times the value inferred from experiment."], "caution": "Some of these results are doubtful; see the notes after them.", "structure": {"cell": {"a": 3.832, "b": 17.043, "c": 3.904}, "sites": [["La", "4c", 0, 0.1019, 0.25], ["Ni", "4c", 0, 0.4582, 0.25], ["Ag", "4c", 0, 0.2898, 0.25]], "relaxed_in": "r²SCAN", "starting_structure": "a calculated one from the Alexandria database"}, "values": {"resistivity_300K_microohm_cm": 39, "resistivity_by_axis_300K_microohm_cm": {"a": 36, "b": 51, "c": 34}, "resistivity_rise_300K_percent_per_K": 0.35, "resistivity_77K_microohm_cm": 8.0, "resistivity_of_8nm_wire_along_best_of_three_axes_300K_microohm_cm": 45, "current_weighted_mean_free_path_300K_nm": 4.4, "drude_lifetime_300K_fs": 8.0, "electronic_thermal_conductivity_by_wiedemann_franz_300K_W_per_m_K": 19, "plasma_energy_eV": 3.9, "plasma_energy_by_axis_eV": {"a": 4.0, "b": 3.5, "c": 4.2}, "root_mean_square_fermi_speed_1e6_m_per_s": 0.42, "states_of_both_spins_at_fermi_level_per_eV_per_atom": 0.73, "electron_phonon_coupling_lambda": 0.52, "transport_electron_phonon_coupling": 0.51, "phonon_energy_below_which_half_of_the_transport_coupling_lies_meV": 11, "phonon_energy_below_which_half_of_the_resistivity_at_77K_lies_meV": 9.8}, "ground_state": {"method": "r²SCAN", "program": "dft", "energy_above_hull_meV_per_atom": 19, "magnetic_order": "none"}, "notes_on_the_results": {"notes": ["In μΩ cm, the resistivity is 1207 times the transport coupling, λ_tr, over the square of the plasma energy in eV, times 0.98 for how fully 300 K excites the phonons, and times 1.01 for the rest: the current favours the states that scatter least, and the bands change within kT of the Fermi level. The rise with temperature and the value at 77 K are by Ziman's formula, which at 77 K lay 10 to 80% above the full Boltzmann equation in our tests.", "The wire is a square one along c, the best of three directions at right angles, whose walls scatter every electron diffusely. Wires in other directions may differ: in our two tests on cubic metals, they gave up to 7% more in NiAl, and about twice as much in ReO₃.", "The mean free path isn't scaled to the converged plasma energy, and its convergence with the mesh for the Fermi surface wasn't checked. With an eighth of the points on the mesh for the Fermi surface, the resistivity comes out within 1%, and the wire's differs by under 1%. The full mesh's density of states is within 3% of the converged one. The phonons' own mesh wasn't refined. The phonons were calculated directly at none of the wavevectors that would double the primitive cell, so an instability there could be missed."]}, "run_times": {"this_property": ["r²SCAN single point, 2 runs (6 atoms): 7 s (72 k-points) and 21 s (720 k-points) on 4 vCPUs (Intel Xeon).", "r²SCAN relaxation (6 atoms, 320 k-points, 4 steps): 24 s on 4 vCPUs (Intel Xeon).", "r²SCAN DFPT electron–phonon coupling with its ground state, Boltzmann resistivity and Eliashberg equations (6 atoms, 405 k-points, 15-point q-mesh, 7,680-point fine k- and q-mesh): 14 min on 60 vCPUs (Intel Xeon).", "Together these used 14 vCPU-hours."]}}